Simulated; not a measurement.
{"property": "XPS core-level shifts at a defect", "host": "crystalline InGaZnO₄, with Ga and Zn ordered in rows", "formula": "InGaZnO4", "space_group": "P2/m", "defect": "Mg on a site of Zn next to Sn on a site of In", "symbol": "Mg_Zn–Sn_In(+1)", "charge": 1, "series": ["Core-level shifts of Mg in crystalline InGaZnO₄, with Ga and Zn ordered in rows", "Core-level shifts of Sn in crystalline InGaZnO₄, with Ga and Zn ordered in rows", "Core-level shifts of the host's atoms around a guest on a site of Zn next to Sn on a site of In in crystalline InGaZnO₄, with Ga and Zn ordered in rows"], "method": "Every value is calculated by DFT, and not measured, in the plane-wave PAW program VASP 6.6.1. The cell has 168 sites, on a lattice from r²SCAN in our DFT code, with one mean-value k-point, a cutoff of 410 eV, a finer grid for the density than usual and the PAW files Ga_d_GW, In_d, Mg_GW, O, Sn_d and Zn. The start is the lowest state of this charge in an earlier search of many sites, shapes and spins, in r²SCAN and HSE06. Its relaxation is in the meta-GGA r²SCAN, as a closed shell. That state's bonds, charges and core levels are used to choose at most three atoms, within 5.5 Å of the defect. On that structure, r²SCAN, the screened hybrid HSE06 and the GGA PBEsol give each one's binding energy as the difference of two total energies (ΔSCF), without and with a whole core hole. Its electron leaves the cell, the valence electrons relax, and the atoms and the other core electrons are held. The hole has no spin, and there is no spin–orbit coupling. Such an energy holds a constant of the PAW file, so only its shift is given, from a reference in the same supercell. Our own code aligns each cell with the perfect one by its far atoms' core levels, and takes out the potential of a charged defect's images, as Kumagai and Oba's point charges (Phys. Rev. B 89, 195205) in the crystal's calculated static permittivity. Bader charges are from critic2, with the smooth valence density summed in the whole density's basins, so they can differ from all-electron ones. The warm-ups start from neutral atoms' density, which in a charged cell draws a harmless warning from VASP's mixer (BRMIX).", "definitions": "A positive shift is to a higher binding energy. It's that between two peaks of one sample, with one Fermi level, in the limit of few defects. A defect that moves the Fermi level also moves all the peaks together, which isn't counted. A charged defect's own potential is counted, with no screening by free carriers or by a nearby defect of the other sign. The initial-state part is from the Kohn–Sham core level in the ground state, and the screening part is the rest, which is negative where the electrons screen the hole better than at the reference. The final state is the one that an SCF with a closed shell reached, and there are no satellites, widths or intensities. Few atoms lie beside a dilute defect, so a shift doesn't show that its peak could be seen. A small v is a vacancy.", "lab_check": "This method missed its lab check, whose mark was a mean miss of 25%. On 36 shifts of a host's atom with one or two known bonds changed, r²SCAN's mean miss was 0.63 eV, or 56% of the measured shifts' mean size (59% in HSE06 and 52% in PBEsol). Of the 34 that were measured at 0.3 eV or more, it gave 33 the right sign and 1 almost no shift, but it gave the smaller shift of Si–H in silicon the wrong sign. All are lines of O, C, Si, Ge or As, so no metal's line was checked, and none was measured at a lone defect in a bulk crystal. They are of the same bond at a surface, at an interface or in a film, where its strain, screening and charge differ. Our shift was too large in 13 of the 14 where our defect was charged (mostly O–H), and too small in 15 of the 22 where it was neutral. On 6 shifts between two forms of a guest, mostly in heavily doped or implanted samples, r²SCAN's mean miss was 2.55 eV (89%), with every sign right. Most of that miss is from two shifts in SiO₂ between forms of opposite charge, which it made about 2.5 times too large.", "known_error": "In our tests in r²SCAN, a cell about twice as large moved 35 shifts at 16 charged defects by a mean 0.02 eV (1.5% of their mean size) and at most 0.08, and 12 shifts at 6 neutral ones by a mean 0.04 eV (6%) and at most 0.15, at a deep defect in silicon. A cutoff of 600 eV with harder PAW files for the light elements moved 20 shifts by a mean 0.01 eV (0.7%). Like atoms' core levels in the perfect cells differ by up to 0.04 eV, and mostly by under 0.01, so a shift of under 0.1 eV means little. Searching 61 defects again, with three times the random moves, found a lower state at 7 of their 183 stable charges (4%).", "notes": ["In our test on one pair of gas molecules, the frozen core of this PAW file for Mg made the Mg 2p shift 13% larger than all-electron ΔSCF's in PySCF."], "lines": [{"line": "Mg 2p", "atom": "Mg1", "which": "the defect's own Mg", "neighbours_in_r²SCAN": "5 O at 1.96 to 2.19 Å", "Bader_charge_in_r²SCAN_e": 1.67, "against": "the line of Mg_Zn(0) in the same crystal", "shift_eV": {"r²SCAN": 0.32, "HSE06": 0.32, "PBEsol": 0.31}, "agreement_between_methods": "The three methods agree on the sign. They span 0.01 eV, or 3% of their mean size.", "parts_in_r²SCAN_eV": {"initial_state": 0.31, "screening": 0.01}, "alignment_and_images_included_in_r²SCAN_eV": 0.28, "reference_sites_in_r²SCAN": [{"neighbours": "5 O at 1.97 to 2.21 Å", "Bader_charge_e": 1.67}], "shift_in_r²SCAN_in_a_cell_of_336_sites_eV": "No value. With the core hole, the electrons didn't pass our tests of convergence."}, {"line": "Sn 3d", "atom": "Sn2", "which": "the defect's own Sn", "neighbours_in_r²SCAN": "6 O at 2.08 to 2.13 Å", "Bader_charge_in_r²SCAN_e": 2.49, "against": "the line of Sn_Ga(+1) in the same crystal", "shift_eV": {"r²SCAN": -0.28, "HSE06": -0.31, "PBEsol": -0.28}, "agreement_between_methods": "The three methods agree on the sign. They span 0.03 eV, or 10% of their mean size.", "parts_in_r²SCAN_eV": {"initial_state": -0.26, "screening": -0.02}, "alignment_and_images_included_in_r²SCAN_eV": -0.08, "reference_sites_in_r²SCAN": [{"neighbours": "5 O at 1.97 to 2.12 Å", "Bader_charge_e": 2.44}], "shift_in_r²SCAN_in_a_cell_of_336_sites_eV": -0.28}, {"line": "O 1s", "atom": "O6", "which": "the O whose bonds the defect changes most, or one of several such, which is on or near a site of its own, 2.0 Å from the nearest part of the defect", "neighbours_in_r²SCAN": "1 Mg at 2.03 Å, 1 Sn at 2.08 Å and 2 In at 2.21 to 2.22 Å", "Bader_charge_in_r²SCAN_e": -1.34, "against": "the line of O on the same kind of site in the perfect crystal", "shift_eV": {"r²SCAN": 0.62, "HSE06": 0.63, "PBEsol": 0.55}, "shift_from_the_mean_line_of_all_its_sites_eV": {"r²SCAN": 0.38, "HSE06": 0.4, "PBEsol": 0.32}, "agreement_between_methods": "The three methods agree on the sign. They span 0.08 eV, or 13% of their mean size.", "parts_in_r²SCAN_eV": {"initial_state": 0.5, "screening": 0.12}, "alignment_and_images_included_in_r²SCAN_eV": 0.29, "reference_sites_in_r²SCAN": [{"share": 0.25, "neighbours": "2 Ga at 1.88 to 2.15 Å and 2 Zn at 1.97 to 1.98 Å", "Bader_charge_e": -1.3, "shift_from_the_mean_eV": 0.07}, {"share": 0.25, "neighbours": "2 Ga at 1.89 to 1.90 Å and 2 Zn at 1.99 to 2.34 Å", "Bader_charge_e": -1.3, "shift_from_the_mean_eV": 0.27}, {"is_this_atom's": true, "share": 0.25, "neighbours": "1 Zn at 1.98 Å and 3 In at 2.15 to 2.17 Å", "Bader_charge_e": -1.28, "shift_from_the_mean_eV": -0.24}, {"share": 0.25, "neighbours": "1 Ga at 1.94 Å and 3 In at 2.21 to 2.23 Å", "Bader_charge_e": -1.3, "shift_from_the_mean_eV": -0.1}], "shift_in_r²SCAN_in_a_cell_of_336_sites_eV": 0.61}], "structure_in_r²SCAN": {"shape": "One Mg lies on a 5-fold site of Zn, with 5 O at 1.96 to 2.19 Å. One Sn lies on a 6-fold site of In, with 6 O at 2.08 to 2.13 Å. Those two atoms are 3.59 Å apart. The site of In that holds Sn is of kind 1 of 2, which has 6 O at 2.17 to 2.23 Å in the perfect crystal.", "largest_force_eV_per_Å": 0.02, "triplet_above_the_closed_shell_at_this_structure_and_k_point_eV": 2.6, "nearest_and_most_shifted_atoms": {"columns": "atom, x, y and z (Å from the defect's middle), Bader charge (e), and initial-state shift (eV; Ga 2p, In 3d, Mg 2p, O 1s, Sn 3d and Zn 2p) from its own site in the perfect crystal, or for one of the defect's own atoms from its reference", "rows": ["Mg1 -0.820 0.469 1.524 +1.67 +0.31", "Sn2 0.821 -0.469 -1.524 +2.49 -0.26", "O3 0.879 -0.450 1.836 -1.37 +0.01", "O4 -0.760 2.407 1.794 -1.38 -0.04", "O5 -2.528 -0.507 1.676 -1.37 +0.00", "O6 -0.760 0.414 -0.500 -1.34 +0.50", "O7 0.798 -2.302 -0.542 -1.28 +0.68", "O8 0.846 1.351 -2.532 -1.28 +0.68", "O9 2.411 -1.355 -2.536 -1.28 +0.65", "O10 2.403 0.440 -0.427 -1.30 +0.61", "O11 -0.746 -1.373 -2.646 -1.30 +0.63", "O12 -0.759 0.518 3.714 -1.34 +0.31", "Ga13 0.863 -0.454 3.988 +1.92 +0.28", "Ga14 -0.784 2.407 3.981 +1.92 +0.26", "Zn15 -2.469 -0.473 4.057 +1.33 +0.27", "In16 -0.824 2.385 -1.521 +1.94 +0.43", "In17 -2.493 -0.482 -1.534 +1.94 +0.43"]}, "references": {"Mg_Zn(0)": "One Mg lies on a 5-fold site of Zn, with 5 O at 1.97 to 2.21 Å.", "Sn_Ga(+1)": "One Sn lies on a 5-fold site of Ga, with 5 O at 1.97 to 2.12 Å."}, "primitive_cell_Å": ["6.6346 0.0248 0.0275", "-1.6479 2.8543 0.0000", "1.6985 0.9806 8.6074"], "supercell_matrix": [[-2, -3, 1], [0, 3, -1], [-1, -3, -1]], "nearest_image_Å": 13.2}, "run_times": ["r²SCAN relaxation in VASP, with core levels and a triplet's single point, 3 runs (168 atoms): 1,587 to 3,264 s each on 16 vCPUs (AMD EPYC).", "r²SCAN relaxation of the perfect cell in VASP, with core levels (168 atoms): 1,183 s on 16 vCPUs (AMD EPYC).", "r²SCAN single point in VASP, and its Bader charges in critic2, 4 runs (168 atoms): 760 to 1,367 s each on 16 vCPUs (AMD EPYC, Intel Xeon).", "r²SCAN single points without a core hole and with each, in VASP, from a semilocal warm-up, 4 runs (168 atoms): 1,573 to 3,797 s each on 16 vCPUs (AMD EPYC).", "HSE06 single point without a core hole, in VASP, from a semilocal warm-up, 4 runs (168 atoms): 2,584 to 3,777 s each on 16 vCPUs (AMD EPYC, Intel Xeon).", "HSE06 single point with a core hole, in VASP, from a semilocal warm-up, 9 runs (168 atoms): 2,634 to 4,253 s each on 16 vCPUs (AMD EPYC, Intel Xeon).", "PBEsol single points without a core hole and with each, in VASP, from a semilocal warm-up, 4 runs (168 atoms): 452 to 3,202 s each on 16 vCPUs (AMD EPYC).", "PBEsol single point without a core hole, in VASP, from a semilocal warm-up (168 atoms): 293 s on 16 vCPUs (AMD EPYC).", "r²SCAN relaxation in VASP, with core levels and a triplet's single point, 3 runs (336 atoms): 5,930 to 7,421 s each on 32 vCPUs (AMD EPYC).", "r²SCAN relaxation of the perfect cell in VASP, with core levels (336 atoms): 3,218 s on 32 vCPUs (AMD EPYC).", "r²SCAN single points without a core hole and with each, in VASP, from a semilocal warm-up, 4 runs (336 atoms): 5,760 to 13,214 s each on 32 vCPUs (AMD EPYC, Intel Xeon)."]}